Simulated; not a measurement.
{"formula": "TaNi3", "space_group": "P2_1/m", "property": "relaxed structure and ground state", "method": {"name": "r²SCAN+rVV10", "program": "dft", "spin_orbit_shift_from": {"band gap": "r²SCAN+rVV10+SOC", "formation energy": "r²SCAN+rVV10+SOC"}, "in_general": "The crystal is relaxed with density functional theory in a plane-wave PAW code, using r²SCAN+rVV10, with spin. That is r²SCAN, a meta-GGA functional, with the nonlocal rVV10 term for dispersion forces. DFT starts from a learned potential's guess (PET-MAD or PET-OMat) where that lies near the starting structure, and from the starting structure too where the guess goes far. A few collinear magnetic orders are tried wherever a moment survives, and the relaxation keeps the starting symmetry unless such an order lowers it. All this is at 0 K, for perfectly ordered crystals, without zero-point energy, spin–orbit coupling or a Hubbard U."}, "values": {"volume_Å3_per_atom": 11.88, "density_g_per_cm3": 12.47, "formation_energy_eV_per_atom": -0.345, "cohesive_energy_eV_per_atom": 6.11, "band_gap_eV": 0.0, "formation_energy_with_spin_orbit_eV_per_atom": -0.35, "band_gap_with_spin_orbit_eV": 0.0, "magnetic_order": "none"}, "structure": {"cell": {"a": 4.485, "b": 5.057, "c": 8.535, "beta": 100.86}, "sites": [["Ta", "2e", 0.1124, 0.25, 0.3781], ["Ta", "2e", 0.2897, 0.25, 0.8725], ["Ni", "2e", 0.7015, 0.25, 0.1265], ["Ni", "2e", 0.8659, 0.25, 0.6238], ["Ni", "4f", 0.2052, 0.0013, 0.1233], ["Ni", "4f", 0.3864, 0.5026, 0.6267]], "relaxed_in": "r²SCAN+rVV10", "starting_structure": "a calculated one from the Materials Project", "before_relaxation": {"space_group": "P2_1/m", "cell": {"a": 4.5, "b": 5.078, "c": 8.564, "beta": 100.88}, "sites": [["Ta", "2e", 0.1125, 0.25, 0.3782], ["Ta", "2e", 0.2895, 0.25, 0.8725], ["Ni", "2e", 0.7021, 0.25, 0.1266], ["Ni", "2e", 0.8658, 0.25, 0.6238], ["Ni", "4f", 0.2058, 0.0013, 0.1232], ["Ni", "4f", 0.3859, 0.5026, 0.6267]]}}, "notes_on_the_results": {"notes": ["Relaxed TaNi₃: space group P2_1/m, 16 atoms in the primitive cell, 11.88 Å³ per atom, 12.47 g/cm³", "Neighbours: Ta1 has 12 Ni at 2.53 to 2.61 Å [anticuboctahedron]. Ta2 has 12 Ni at 2.53 to 2.59 Å [cuboctahedron]. Ni1 has 4 Ta (2 at 2.53, 1 at 2.55 and 1 at 2.57 Å) and 8 Ni at 2.54 to 2.59 Å [cuboctahedron]. Ni2 has 8 Ni at 2.51 to 2.66 Å and 4 Ta (2 at 2.53, 1 at 2.55 and 1 at 2.57 Å) [anticuboctahedron]. Ni3 has 8 Ni at 2.52 to 2.59 Å and 4 Ta at 2.56 to 2.61 Å [cuboctahedron]. Ni4 has 8 Ni at 2.50 to 2.66 Å and 4 Ta (2 at 2.56 and 2 at 2.58 Å) [anticuboctahedron]. The shortest Ta–Ta distance is 3.54 Å.", "Formation energy: −0.345 eV per atom, from bcc Ta (space group Im-3m) and ferromagnetic fcc Ni (space group Fm-3m).", "Cohesive energy: 6.11 eV per atom, from free atoms. The elements' own are Ta 8.34, Ni 4.91. The calculated values leave out spin–orbit coupling, which lowers the cohesive energy of this crystal by 0.17 eV per atom, to 5.94. That estimate combines the change in its formation energy with those in the elements' own cohesive energies.", "Magnetism: no moments. No lower state came from starting with parallel spins.", "Band gap (r²SCAN+rVV10): none, so it is a metal. The density of states at the Fermi level, averaged over about 0.1 eV, is 0.42 per eV per atom.", "In r²SCAN+rVV10 it is a metal with spin–orbit coupling and without it. The coupling hardly changes the density of states at the Fermi level.", "In r²SCAN+rVV10 the coupling lowers the formation energy by 0.005 eV per atom, to −0.350."]}, "run_times": {"this_calculation": ["r²SCAN+rVV10 single point (16 atoms, 48 k-points, spin-polarised): 21 s on 4 vCPUs (AMD EPYC).", "r²SCAN+rVV10 single point, 4 runs (16 atoms): from 6 s (168 k-points, light settings) to 41 s (440 k-points) on 16 vCPUs, summing to 77 s.", "r²SCAN+rVV10 relaxation (16 atoms, 192 k-points, 5 steps): 15 s on 16 vCPUs (AMD EPYC).", "r²SCAN+rVV10 single point with band energies (16 atoms, 270 k-points, bands at 354 k-points): 32 s on 16 vCPUs (Intel Xeon).", "r²SCAN+rVV10 single point with density of states (16 atoms, 112 k-points, 896-point k-mesh for the density of states): 31 s on 16 vCPUs (AMD EPYC).", "r²SCAN+rVV10+SOC single point with density of states (16 atoms, 112 k-points, 896-point k-mesh for the density of states): 2.0 min on 16 vCPUs (AMD EPYC).", "Together these used 76 vCPU-minutes."]}}